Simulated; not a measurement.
{"formula": "TaCl4F", "space_group": "I-4", "property": "relaxed structure and formation energy", "method": {"name": "r²SCAN+rVV10", "program": "dft", "known_error": "On crystals of molecules or chains in our tests, it missed measured formation enthalpies by 0.07 eV per atom and volumes by 3% on average. Its competing phases and elements may have used any of our builds. Put on one zero, their energies agreed within 0.13 meV per atom in nine of ten, but about one magnetic run in fifty ended in another state."}, "notes": ["The values with spin–orbit coupling rest on a further run, with no atom moved. All the others leave it out.", "The hull is built from a list of measured and predicted phases of these elements, in the same method. Most of those were relaxed by a learned potential and then loosely by DFT, which in a few left the potential's cell as it was.", "In our tests the cohesive energies of 22 transition metals missed by 0.4 eV per atom on average, and a compound carries its elements' errors in proportion.", "The cohesive energy is relative to free atoms, and not to free molecules.", "A label such as Cl1 counts that element's sites, in the structure's order.", "The formation energy is relative to bcc Ta, Cl₂ molecules and F₂ molecules.", "Another structure of this formula may hold other molecules, as an isomer does, and then isn't a form of the same compound.", "In a crystal of molecules, the gap in r²SCAN+rVV10 was typically 35 to 45% narrower than by G₀W₀ in our tests."], "caution": "Some of these results are doubtful; see the notes after them.", "structure": {"cell": {"a": 12.496, "c": 7.98}, "sites": [["Ta", "8g", 0.0476, 0.227, 0.0314], ["Cl", "8g", 0.042, 0.1701, 0.3066], ["Cl", "8g", 0.0368, 0.2336, 0.743], ["Cl", "8g", 0.0604, 0.6299, 0.0709], ["Cl", "8g", 0.1921, 0.7085, 0.4519], ["F", "8g", 0.0825, 0.8751, 0.0085]], "relaxed_in": "r²SCAN+rVV10", "before_relaxation": {"source": "a measured one from the Crystallography Open Database", "space_group": "I-4", "cell": {"a": 12.71, "c": 7.84}, "sites": [["Ta", "8g", 0.0479, 0.2251, 0.0241], ["Cl", "8g", 0.0456, 0.214, 0.3152], ["Cl", "8g", 0.0459, 0.2191, 0.7339], ["Cl", "8g", 0.0632, 0.6324, 0.0318], ["Cl", "8g", 0.1945, 0.7116, 0.4723], ["F", "8g", 0.084, 0.862, 0.003]]}}, "values": {"formation_energy_eV_per_atom": -2.03, "energy_above_hull_meV_per_atom": 0, "cohesive_energy_eV_per_atom": 4.44, "band_gap_eV": 3.44, "gap_is_direct": false, "least_direct_gap_eV": 3.46, "density_g_per_cm3": 3.64, "volume_Å3_per_atom": 25.96, "magnetic_order": "none", "formation_energy_with_spin_orbit_eV_per_atom": -2.028, "band_gap_with_spin_orbit_eV": 3.35, "least_direct_gap_with_spin_orbit_eV": 3.35, "dimensions_of_bonding": 0, "is_polar": false, "nearest_neighbours_Å": {"Ta–F": 2.07, "Ta–Cl": 2.25}, "neighbours": {"Ta": "2 F at 2.07 Å and 4 Cl (1 at 2.25, 1 at 2.26 and 2 at 2.31 Å) [TaF₂Cl₄ octahedron, angles 79 to 100°]", "Cl1": "1 Ta at 2.31 Å", "Cl2": "1 Ta at 2.31 Å", "Cl3": "1 Ta at 2.26 Å", "Cl4": "1 Ta at 2.25 Å", "F": "2 Ta at 2.07 Å (169° apart)"}, "lowest_mixture_of_other_formulas": [{"formula": "TaCl5", "space_group": "C2/m", "share_of_atoms": 0.8, "formation_energy_eV_per_atom": -1.654, "structure_is_from": "the Materials Project"}, {"formula": "TaF5", "space_group": "C2/m", "share_of_atoms": 0.2, "formation_energy_eV_per_atom": -3.488, "structure_is_from": "the Materials Project"}], "energy_above_that_mixture_meV_per_atom": -9}, "measured": ["Measured at an unlisted temperature: a = 12.710 Å and c = 7.840 Å (Preiss, Zeitschrift für anorganische und allgemeine Chemie 346, 272, 1966; COD 1538494). The relaxed volume is 1.6% smaller. In the measured cell, the relaxed fractional coordinates put the farthest atom 0.56 Å from its measured place.", "Measured: density 3.57 g/cm³ (tetragonal, calculated from X-ray cell).", "Measured: volume 26.39 Å³/atom (diffraction)."], "notes_on_the_results": {"notes": ["DFT reaches this structure both by itself and after a learned potential has taken the relaxation's first steps. No distortion of lower symmetry was looked for, except any that an order of spins or orbitals brings, so the crystal may be unstable against one.", "The crystal's relaxation moved far from the starting structure.", "Through its 4 Cl and 2 F, Ta shares corners with 2 Ta (Ta–F–Ta 169°).", "The strongest bonds, judged by their lengths, form separate Ta₄Cl₁₆F₄ groups, and the shortest contact between those is Cl–Cl at 3.49 Å.", "Another structure of this formula, one built by analogy with a form of NbCl₄F, in space group P-1, lies 1 meV per atom below the crystal, which counts as a tie, and has nearly the same volume.", "No moments survive from a start with parallel spins.", "The band gap is indirect, from a point near k = (0.34, 0.1, 0.44) to a point near k = (0, 0, 0.56). At their nearest, the two edges' k-points lie 0.20 Å⁻¹ apart. The least direct gap lies at a point near k = (0.08, 0, 0.41). Here k is in the reciprocal axes of the conventional cell."]}, "run_times": {"relaxation_and_ground_state": ["r²SCAN+rVV10 single point, 2 runs (24 atoms, 3×3×3 k-mesh, spin-polarised): 12 s each on 16 vCPUs (AMD EPYC).", "r²SCAN+rVV10 single point (24 atoms, 3×3×3 k-mesh): 23 s on 4 vCPUs (AMD EPYC).", "r²SCAN+rVV10 relaxation, 4 runs (24 atoms): from 12 s (3×3×3 k-mesh, 4 steps) to 21 s (3×3×3 k-mesh, 7 steps) on 16 vCPUs (AMD EPYC), summing to 70 s.", "r²SCAN+rVV10 single point with band energies, 4 runs (24 atoms, 3×3×3 k-mesh): from 13 s (bands at 23 k-points) to 39 s (bands at 68 k-points) on 16 vCPUs (AMD EPYC), summing to 1.7 min.", "r²SCAN+rVV10+SOC single point with band energies (24 atoms, 3×3×3 k-mesh, bands at 10 k-points): 26 s on 16 vCPUs (AMD EPYC).", "Together these used 60 vCPU-minutes."]}}